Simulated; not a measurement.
{"material": "amorphous SiO₂/largely crystalline HfO₂ with an oxide layer of 75% Y and 25% P", "family": "dipole layers between amorphous silica and largely crystalline hafnia", "design": {"dopant": "P", "codopant": "Y", "share": 75}, "added_cations_1e14_per_cm2": {"P": 1.81, "Y": 5.44}, "method": "Learned potentials made this structure. NEP89 quenched the two films, and PET-MAD relaxed them, and then, with every mass set to 25 u, melted the middle of the stack at 5000 K, held it at 3200 K for 4.5 ps, cooled it to 1400 K in 9 ps and then to 100 K, and relaxed it. r²SCAN at 500 eV (PAW, Γ point, dipole correction) then relaxed it for up to 12 steps, towards 0.12 eV/Å. Atoms tagged 0 stayed where the potentials put them, and those tagged 2 moved as one body. The undoped stacks' and crystalline oxides' values were calculated beforehand in the DFT code, with the same PAW files. A threshold shift is the vacuum step of a blank, which is the same stack with a layer of HfO₂, less this stack's. In trials with P alone, no chain of bonds joined the silica to the hafnia in 3 of 16 cells. The shift of such a cell is that of two separate faces with the oxide between them, and not of a bonded gate stack.", "check_against_measurements": "This method missed its check: for six elements, differences between mean shifts were 0.32 V off, where 0.25 was allowed and predicting no change gives 0.44. That supports a large change's direction, and not its size. The other quantities are unchecked. No measured shift was compared for P. Measured with Y alone, in other stacks: −0.14 V for 0.1 nm of its oxide, and −0.22 V for 0.7 nm (Zheng et al., IEEE Transactions on Electron Devices, 2022).", "limits": "There is no silicon channel, gate metal or fixed charge, and the layer was put at the interface by hand. The potentials have no explicit long-range electrostatics. PET-MAD's energies favour large dipoles more than r²SCAN's do, so it probably exaggerates differences between layers. The slab's free faces can set its gap. The melt's height is fixed by an assumed volume for each oxide, which the added thickness mostly repeats.", "note": "This is one small glass. Its step scatters from glass to glass by 0.6 to 1.2 V, depending on the layer, so only the mean of many is a prediction. A state's shares are as the DFT code divides it among the atoms, and another division would give other shares.", "zero_of_the_shifts": "The blank only adds HfO₂ to HfO₂, which should shift nothing, yet its vacuum step lies 0.26 ± 0.05 V from that of the stack with no layer, for an unknown cause. So the zero of these shifts is unsure by about that much, and those from the blank were mostly more negative than the measured ones.", "threshold_shift_of_all_cells_V": {"mean": -0.339, "standard_error": 0.076, "cells": 128, "mean_from_the_stack_with_no_layer": -0.074}, "r2SCAN": {"vacuum_step_hafnia_less_silica_eV": -0.875, "slab_gap_eV": 3.962, "highest_filled_state_shares": {"O": 0.94, "Si": 0.0, "Hf": 0.06, "Y": 0.0, "P": 0.0}, "lowest_empty_state_shares": {"O": 0.45, "Si": 0.0, "Hf": 0.55, "Y": 0.0, "P": 0.0}, "threshold_shift_V": -1.053, "largest_force_left_eV_per_angstrom": 0.092, "dopants": {"P": {"effective_coordination_number": 3.95, "oxygen_bond_angstrom": 1.535, "share_of_its_oxygens_on_Si": 0.0, "share_of_its_oxygens_on_Hf": 0.5}, "Y": {"effective_coordination_number": 5.16, "oxygen_bond_angstrom": 2.251, "share_of_its_oxygens_on_Si": 0.41, "share_of_its_oxygens_on_Hf": 0.56}}, "Si_O_Si_bridges": 43, "oxygens_on_one_Si": 10, "O_O_bonds": 0}, "structure_from_the_learned_potentials": {"cell_angstrom": [10.5, 10.5, 29.0], "elements": "O O O O Si O O Si Si Si O O Si O O O O Si Si O O O O O Si Si O Si O O O O O Si Si Si O Si Si Si Si O O O O O O Si O O O O O O O O O O Si Si Si O O Si O O Si O O O Si O O O O O Hf O O Hf O O O O Hf O O O O O O O Hf O Hf O Hf O O Hf O O Hf Hf Hf Hf O Hf Hf O O Hf O O Hf O O O O O O Hf Hf O Hf O O O O O Hf Hf Hf O O Hf O Hf O O Hf O O O O O Y O O Y O P Y P O O O O O Y O O Y Y O O", "tags": "1011010000011000100100010110010101111111100011011001010111101110100100012111122221221221111122111222111211122112121221212111211212122222122112221111111111111111111111", "positions_angstrom": [[2.132, 6.241, 10.281], [8.428, 9.501, 7.18], [1.222, 2.759, 9.365], [9.101, 5.432, 12.511], [6.46, 1.243, 5.704], [4.958, 1.368, 11.769], [7.334, 5.438, 5.421], [0.918, 10.482, 6.218], [5.293, 10.36, 7.949], [8.407, 6.592, 5.879], [3.147, 2.494, 5.787], [8.781, 3.595, 10.579], [6.622, 8.052, 10.713], [2.041, 4.934, 5.757], [6.105, 4.55, 7.671], [6.341, 0.931, 7.296], [4.962, 10.305, 9.534], [0.314, 2.493, 8.031], [7.405, 8.448, 7.876], [2.917, 8.752, 9.148], [0.814, 1.424, 6.941], [8.409, 8.034, 5.049], [5.873, 8.886, 7.487], [4.681, 5.39, 9.684], [0.693, 5.272, 6.625], [5.85, 2.363, 10.916], [6.118, 3.662, 11.814], [3.574, 0.929, 5.832], [9.287, 2.164, 8.424], [5.157, 2.76, 9.473], [3.861, 0.274, 7.308], [3.624, 9.16, 11.765], [2.281, 0.068, 5.32], [1.385, 9.201, 8.956], [1.495, 10.218, 14.092], [9.695, 4.75, 11.21], [8.665, 7.944, 13.227], [0.801, 6.512, 9.396], [8.703, 2.12, 9.98], [7.949, 6.546, 12.844], [4.105, 9.07, 10.211], [7.872, 6.982, 7.371], [10.147, 10.115, 5.27], [5.003, 0.852, 5.034], [5.136, 7.824, 10.139], [0.412, 8.069, 9.563], [0.218, 3.897, 7.29], [1.691, 3.189, 10.871], [0.487, 10.35, 12.69], [9.927, 5.966, 5.854], [1.153, 6.205, 7.853], [3.987, 6.158, 12.116], [7.592, 0.254, 5.044], [1.683, 8.632, 14.14], [3.555, 4.084, 7.798], [7.237, 1.58, 10.328], [1.762, 1.799, 11.683], [6.822, 5.992, 13.835], [0.71, 0.669, 11.286], [6.264, 4.364, 6.039], [3.489, 5.502, 10.74], [1.183, 10.47, 9.931], [10.029, 5.726, 9.96], [4.898, 4.13, 8.711], [9.645, 1.093, 10.952], [6.743, 2.852, 5.589], [3.355, 4.049, 6.172], [3.094, 3.935, 11.026], [0.94, 9.397, 7.422], [4.732, 4.597, 5.484], [8.635, 9.6, 5.571], [7.591, 8.545, 9.485], [4.626, 9.433, 22.151], [0.768, 0.471, 15.357], [7.619, 7.226, 16.344], [3.296, 4.83, 20.172], [7.753, 5.926, 19.834], [7.395, 0.686, 23.91], [2.097, 9.431, 21.944], [0.855, 2.433, 23.533], [7.394, 7.689, 23.922], [9.888, 9.57, 17.998], [7.394, 4.182, 23.916], [4.951, 4.187, 23.959], [5.563, 3.318, 16.747], [4.951, 7.681, 23.962], [4.63, 2.435, 22.146], [1.304, 1.85, 17.713], [6.727, 2.333, 15.315], [6.144, 4.834, 19.569], [4.15, 4.345, 17.744], [6.4, 7.334, 19.086], [6.1, 2.434, 23.539], [9.873, 9.432, 22.153], [1.497, 5.716, 19.899], [4.268, 1.631, 16.919], [7.811, 2.219, 19.756], [4.953, 0.686, 23.962], [7.346, 5.942, 21.961], [6.098, 9.433, 23.542], [8.548, 4.075, 20.345], [0.71, 0.409, 20.079], [1.56, 2.049, 19.796], [0.849, 5.934, 23.535], [2.982, 5.305, 16.382], [10.094, 0.751, 17.132], [8.736, 5.711, 18.057], [3.512, 7.683, 22.43], [6.094, 5.934, 23.542], [0.847, 7.609, 19.954], [4.24, 3.726, 15.201], [8.759, 7.685, 22.444], [5.116, 9.518, 18.3], [7.344, 9.435, 21.957], [4.65, 5.978, 19.094], [4.629, 5.935, 22.142], [10.207, 4.187, 23.964], [6.087, 0.466, 20.188], [2.148, 7.687, 23.908], [1.539, 3.928, 15.921], [9.875, 5.937, 22.149], [10.193, 9.178, 19.909], [4.816, 0.935, 18.723], [3.21, 6.111, 14.592], [3.515, 4.185, 22.427], [6.14, 10.381, 15.519], [3.367, 1.194, 20.034], [2.101, 2.436, 21.944], [4.709, 8.452, 14.389], [2.148, 4.18, 23.902], [3.265, 7.652, 13.429], [3.516, 0.684, 22.428], [8.762, 4.186, 22.442], [10.208, 0.685, 23.962], [9.877, 2.437, 22.15], [0.853, 9.431, 23.534], [8.651, 7.783, 20.377], [8.765, 0.685, 22.439], [2.148, 0.681, 23.898], [4.165, 7.701, 20.337], [5.807, 8.936, 20.169], [2.098, 5.94, 21.949], [10.206, 7.682, 23.966], [7.35, 2.439, 21.955], [6.336, 2.283, 18.356], [4.255, 6.822, 17.231], [5.225, 4.714, 13.406], [2.912, 0.517, 14.025], [0.599, 4.074, 11.641], [5.68, 8.268, 16.45], [0.645, 3.927, 19.656], [8.083, 5.802, 16.59], [2.566, 2.047, 15.715], [7.215, 0.904, 15.127], [8.542, 0.644, 15.818], [9.152, 2.268, 18.112], [9.195, 5.174, 15.781], [7.389, 0.688, 13.596], [6.823, 4.893, 16.635], [10.478, 4.16, 17.422], [7.232, 6.726, 11.356], [6.6, 9.263, 11.798], [8.587, 9.844, 12.432], [5.057, 10.387, 13.198], [1.615, 5.741, 17.881], [8.716, 0.596, 20.363]]}, "structure_after_r2SCAN": {"cell_angstrom": [10.5, 10.5, 29.0], "elements": "O O O O Si O O Si Si Si O O Si O O O O Si Si O O O O O Si Si O Si O O O O O Si Si Si O Si Si Si Si O O O O O O Si O O O O O O O O O O Si Si Si O O Si O O Si O O O Si O O O O O Hf O O Hf O O O O Hf O O O O O O O Hf O Hf O Hf O O Hf O O Hf Hf Hf Hf O Hf Hf O O Hf O O Hf O O O O O O Hf Hf O Hf O O O O O Hf Hf Hf O O Hf O Hf O O Hf O O O O O Y O O Y O P Y P O O O O O Y O O Y Y O O", "tags": "1011010000011000100100010110010101111111100011011001010111101110100100012111122221221221111122111222111211122112121221212111211212122222122112221111111111111111111111", "positions_angstrom": [[2.132, 6.222, 10.276], [8.428, 9.501, 7.18], [1.223, 2.756, 9.363], [9.088, 5.378, 12.52], [6.46, 1.243, 5.704], [5.022, 1.352, 11.803], [7.334, 5.438, 5.421], [0.918, 10.482, 6.218], [5.293, 10.36, 7.949], [8.407, 6.592, 5.879], [3.147, 2.494, 5.787], [8.82, 3.558, 10.59], [6.64, 7.995, 10.678], [2.041, 4.934, 5.757], [6.105, 4.55, 7.671], [6.341, 0.931, 7.296], [4.964, 10.29, 9.533], [0.314, 2.493, 8.031], [7.405, 8.448, 7.876], [2.937, 8.711, 9.124], [0.814, 1.424, 6.941], [8.409, 8.034, 5.049], [5.873, 8.886, 7.487], [4.677, 5.396, 9.656], [0.693, 5.272, 6.625], [5.875, 2.347, 10.908], [6.165, 3.665, 11.767], [3.574, 0.929, 5.832], [9.287, 2.164, 8.424], [5.162, 2.754, 9.47], [3.861, 0.274, 7.308], [3.681, 9.07, 11.742], [2.281, 0.068, 5.32], [1.413, 9.187, 8.945], [1.562, 10.062, 14.001], [9.711, 4.728, 11.218], [8.688, 7.893, 13.178], [0.8, 6.505, 9.399], [8.72, 2.094, 9.979], [7.947, 6.505, 12.825], [4.134, 9.023, 10.183], [7.872, 6.982, 7.371], [10.147, 10.115, 5.27], [5.003, 0.852, 5.034], [5.174, 7.792, 10.061], [0.431, 8.069, 9.57], [0.218, 3.897, 7.29], [1.699, 3.178, 10.868], [0.542, 10.261, 12.623], [9.927, 5.966, 5.854], [1.153, 6.205, 7.853], [4.042, 6.125, 12.06], [7.592, 0.254, 5.044], [1.706, 8.472, 14.04], [3.555, 4.084, 7.798], [7.251, 1.558, 10.308], [1.763, 1.793, 11.686], [6.797, 6.004, 13.823], [0.746, 0.645, 11.26], [6.264, 4.364, 6.039], [3.491, 5.479, 10.711], [1.239, 10.474, 9.899], [10.03, 5.722, 9.974], [4.898, 4.13, 8.711], [9.679, 1.053, 10.917], [6.743, 2.852, 5.589], [3.355, 4.049, 6.172], [3.11, 3.912, 11.0], [0.94, 9.397, 7.422], [4.732, 4.597, 5.484], [8.635, 9.6, 5.571], [7.628, 8.527, 9.479], [4.8, 9.11, 22.039], [0.896, 0.287, 15.298], [7.87, 6.979, 16.271], [3.471, 4.509, 20.068], [7.926, 5.603, 19.733], [7.569, 0.363, 23.799], [2.271, 9.108, 21.833], [1.029, 2.11, 23.422], [7.569, 7.366, 23.811], [10.056, 9.258, 17.896], [7.569, 3.859, 23.805], [5.126, 3.864, 23.848], [5.719, 3.075, 16.696], [5.126, 7.358, 23.85], [4.804, 2.112, 22.034], [1.443, 1.639, 17.606], [6.966, 2.099, 15.363], [6.318, 4.514, 19.447], [4.28, 4.091, 17.661], [6.576, 7.01, 18.992], [6.274, 2.11, 23.428], [10.048, 9.109, 22.042], [1.674, 5.408, 19.797], [4.417, 1.385, 16.817], [7.957, 1.899, 19.66], [5.127, 0.362, 23.85], [7.52, 5.619, 21.85], [6.273, 9.11, 23.431], [8.71, 3.756, 20.242], [0.877, 0.131, 19.929], [1.748, 1.766, 19.693], [1.024, 5.61, 23.424], [3.14, 5.076, 16.291], [10.258, 0.466, 17.079], [8.902, 5.386, 17.956], [3.686, 7.36, 22.319], [6.268, 5.611, 23.431], [1.023, 7.305, 19.852], [4.398, 3.524, 15.138], [8.933, 7.362, 22.332], [5.337, 9.197, 18.174], [7.519, 9.112, 21.846], [4.83, 5.679, 18.994], [4.803, 5.612, 22.031], [10.381, 3.864, 23.852], [6.239, 0.159, 20.085], [2.322, 7.363, 23.797], [1.693, 3.715, 15.798], [10.049, 5.614, 22.038], [10.369, 8.868, 19.802], [4.998, 0.608, 18.584], [3.383, 5.947, 14.514], [3.689, 3.861, 22.316], [6.346, 10.144, 15.481], [3.542, 0.893, 19.885], [2.276, 2.113, 21.833], [4.762, 8.364, 14.36], [2.322, 3.857, 23.79], [3.341, 7.546, 13.403], [3.691, 0.36, 22.316], [8.937, 3.862, 22.331], [10.382, 0.362, 23.851], [10.052, 2.114, 22.038], [1.028, 9.108, 23.423], [8.825, 7.472, 20.264], [8.939, 0.362, 22.328], [2.322, 0.358, 23.787], [4.35, 7.392, 20.23], [5.997, 8.628, 20.061], [2.273, 5.617, 21.837], [10.38, 7.358, 23.855], [7.524, 2.116, 21.844], [6.476, 1.993, 18.27], [4.441, 6.559, 17.138], [5.235, 4.652, 13.385], [2.984, 0.343, 13.914], [0.63, 4.084, 11.646], [5.88, 7.965, 16.323], [0.809, 3.637, 19.558], [8.256, 5.531, 16.493], [2.698, 1.836, 15.641], [7.404, 0.674, 15.089], [8.752, 0.346, 15.704], [9.284, 1.968, 18.018], [9.34, 4.876, 15.671], [7.496, 0.561, 13.538], [6.951, 4.685, 16.527], [10.642, 3.864, 17.316], [7.246, 6.668, 11.322], [6.619, 9.192, 11.77], [8.645, 9.754, 12.322], [5.141, 10.295, 13.175], [1.777, 5.469, 17.787], [8.873, 0.276, 20.253]]}, "run_times": ["melt and quench of 2 cells with the learned potential PET-MAD, 64 runs (166 atoms): 2,109 to 5,119 s each on 4 vCPUs (AMD EPYC, Intel Xeon).", "r²SCAN relaxation, 128 runs (166 atoms): 110 to 1,414 s each on 16 vCPUs (AMD EPYC, Intel Xeon).", "HSE06 single point, 4 runs (166 atoms): 738 to 1,141 s each on 16 vCPUs (Intel Xeon)."]}